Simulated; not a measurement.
{"formula": "Li6NBr3", "space_group": "Ibca", "property": "point defect", "of": {"defect": "interstitial Li"}, "method": {"name": "HSE06 supercell at one k-point, with the atoms held where r²SCAN left them after a search in PBEsol, and corrected for its size", "program": "VASP 6.6.1, with our DFT code for the band gap and the permittivities, and pydefect 0.10.1 for the correction"}, "notes": ["Charges from +1 to −1 were calculated, in a supercell of 80 atoms whose images lie 11.4 Å apart. There, at one mean-value k-point, away from Γ, VASP relaxed six defect structures with PBEsol, and then, with r²SCAN, the best at each charge that the defect held. A relaxation stops, often at its first step in the second functional, once it is predicted to gain under 4 meV more in the first or 8 meV in the second, and that gain is counted. One that runs out of steps may have up to 50 meV left. The size correction (after Kumagai and Oba) uses a static permittivity of 8.0 to 8.2 by axis.", "Only its likeliest places were calculated, so a lower one may have been missed. Only the nearest neighbours are listed, so longer bonds may be left out.", "The remaining notes are on the crystal's structure and ground state.", "The gap in r²SCAN is typically 20 to 30% too narrow, by our tests."], "caution": "Some of these results are doubtful; see the notes after them.", "values": {"host_band_gap_eV": 3.49, "stable_charges": [1, 0], "transition_levels": [{"charges": "+1/0", "above_valence_band_eV": 3.4, "below_conduction_band_eV": 0.08, "kind": "shallow donor"}]}, "structure": {"cell": {"a": 11.409, "b": 11.508, "c": 22.569}, "sites": [["Li", "16f", 0.0649, 0.1058, 0.0578], ["Li", "16f", 0.1066, 0.1114, 0.4646], ["Li", "16f", 0.1123, 0.0667, 0.9465], ["Li", "16f", 0.1358, 0.142, 0.2191], ["Li", "16f", 0.1462, 0.1792, 0.8067], ["Li", "16f", 0.1839, 0.1442, 0.6934], ["N", "8a", 0, 0, 0], ["N", "8b", 0.25, 0.25, 0.25], ["Br", "8c", 0.4713, 0, 0.25], ["Br", "8d", 0.25, 0.2306, 0], ["Br", "8e", 0, 0.25, 0.1368], ["Br", "8e", 0, 0.25, 0.3857], ["Br", "16f", 0.231, 0.0102, 0.127]], "relaxed_in": "r²SCAN", "starting_structure": "a calculated one from the Materials Project"}, "ground_state": {"method": "r²SCAN", "program": "our DFT code", "energy_above_hull_meV_per_atom": 8, "magnetic_order": "none"}, "notes_on_the_results": {"notes": ["VASP then ran HSE06 on two of the defect's structures and on the perfect cell, with the atoms held. Those are the states that were stable in r²SCAN or might become so, and the hybrid hasn't tested any other charge. The valence-band top is the perfect cell's highest level, moved by r²SCAN's step from its k-point to the true top, and the gap of 3.5 eV is HSE06's by our DFT code.", "As the Fermi level rises through the gap, the defect's charge goes from +1 to 0. (+1/0) is shallow: no deeper state of its electron was found, and a hydrogen-like model with a calculated band mass of 0.4 free-electron masses binds it by roughly 0.082 eV. No negative state was found to be stable in the gap.", "Counting from the valence-band top, the study from r²SCAN's energies, in the same gap, has (+1/0) shallow, about 0.082 eV from the conduction-band bottom by a hydrogen-like model.", "At a charge of +1, it has 1 N at 2.06 Å, 3 Li at 2.43 Å and 3 Br at 2.51 to 2.57 Å.", "In HSE06 some of the charge is in a band at a charge of 0, so that state is left out.", "These further numbers aren't settled. A state at a charge of 0 isn't counted, since some of the charge is in a band. If it is counted, then by HSE06's own states, at +1 and 0, (+1/0) lies 0.06 eV inside the conduction band. The energy of so spread an electron depends on the cell. At its one k-point, the perfect crystal's lowest empty level lies 0.44 eV above the conduction-band bottom, and the electron gains up to 0.09 eV by exchange with itself.", "A shallow level's depth isn't the hybrid's own, since the model takes its mass and permittivity from the study in r²SCAN. HSE06 often makes so wide a gap too narrow, by a few tenths of an eV or, in the widest, by over 2 eV, so levels may lie further from one edge or both than is given, and one just inside the true gap may be missed."], "on_the_method": {"known_error": "This sort of defect wasn't checked systematically, but donors' levels deeper than 0.1 eV were 0.3 eV from measured ones on average, and anion vacancies' 0.5 eV."}}, "run_times": {"this_property": ["Our DFT code, r²SCAN single point (80 atoms, 9 k-points): 12 s on 16 vCPUs (AMD EPYC).", "Our DFT code, HSE06 single point (80 atoms, 4 k-points): 5.3 min on 32 vCPUs (AMD EPYC).", "Our DFT code, r²SCAN single point with band energies (80 atoms, 16 k-points, bands at 4 k-points): 20 s on 16 vCPUs (AMD EPYC).", "Our DFT code, r²SCAN DFPT Γ-point phonons, permittivity and Born charges with their ground state (80 atoms, 16 k-points, further k-points of its own for the field's response): 9.6 min on 16 vCPUs (AMD EPYC).", "pydefect, finite-size charge corrections, 7 runs: 2 to 3 s each on 4 vCPUs (AMD EPYC), summing to 16 s.", "Its runs, timed or not, include those on the perfect crystal, and the semilocal search for the defect's structures."]}}